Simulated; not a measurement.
{"formula": "LaSc2", "space_group": "R-3m", "property": "Bader charges", "method": {"name": "r²SCAN, with Bader's analysis of the density", "program": "our DFT code", "known_error": "In our tests on over 100 crystals, our DFT code's and VASP's mean charges of an element differed by 0.01 e in the median, and by about 0.3 e at most, in perchlorates, where our DFT code's match a calculation with all the electrons."}, "notes": ["A Bader charge is not an oxidation state: in a salt it's usually smaller, and in an alloy it also counts how the atoms share the space.", "Our own script averages the atoms' charges, and gives any maximum of the density on a bond between two like atoms of a non-metal or metalloid to those atoms.", "Electrons between the atoms, as in an electride, count as an atom's unless the density has a maximum there."], "caution": "Some of these results are doubtful; see the notes after them.", "values": {"mean_charges_e": {"La": -0.34, "Sc": null}, "mean_basin_volumes_Å3": {"La": 35.0, "Sc": 21.8}, "electrons_outside_the_atoms_per_formula_unit": null}, "structure": {"cell": {"a": 3.454, "c": 24.544}, "sites": [["La", "3a", 0, 0, 0], ["Sc", "6c", 0, 0, 0.2177]], "relaxed_in": "r²SCAN", "starting_structure": "a calculated one from the Open Quantum Materials Database"}, "ground_state": {"method": "r²SCAN", "program": "our DFT code", "energy_above_hull_meV_per_atom": 80, "magnetic_order": "none"}, "notes_on_the_results": {"notes": ["The density has maxima away from the nuclei, whose 0.68 electrons per formula unit belong to no atom.", "Some are so faint that a small change of the density could remove them. Sc has +0.51 e with them and about +0.17 without, so its charge is not settled.", "The basins leave out 7% of the cell, where the density is under 0.001 electrons per bohr³ or belongs to no atom."]}, "run_times": {"this_property": ["Our DFT code, r²SCAN single point with Bader charges (3 atoms, 3,200 k-points): 22 s on 4 vCPUs (AMD EPYC)."]}}